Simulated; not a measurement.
{"formula": "Sc8C3As2", "space_group": "C2/m", "property": "relaxed structure and formation energy", "method": {"name": "r²SCAN", "program": "dft", "known_error": "On alloys and other crystals with few anions or none in our tests, it missed measured formation enthalpies by 0.05 eV per atom and volumes by 1.5% on average. Its competing phases and elements may have used any of our builds. Put on one zero, their energies agreed within 0.13 meV per atom in nine of ten, but about one magnetic run in fifty ended in another state."}, "notes": ["A learned potential took the relaxation's first steps, and DFT finished it. No distortion of lower symmetry was looked for, except any that an order of spins or orbitals brings, so the crystal may be unstable against one.", "The hull is built from a list of measured and predicted phases of these elements, in the same method. Most of those were relaxed by a learned potential and then loosely by DFT, which in a few left the potential's cell as it was.", "In our tests the cohesive energies of 22 transition metals missed by 0.4 eV per atom on average, and a compound carries its elements' errors in proportion.", "The states at the Fermi level are averaged over about 0.1 eV.", "A label such as Sc1 counts that element's sites, in the structure's order.", "Our list of phases has no other structure of this formula, so none was compared."], "caution": "Some of these results are doubtful; see the notes after them.", "structure": {"cell": {"a": 13.152, "b": 6.803, "c": 5.887, "beta": 107.75}, "sites": [["Sc", "4i", 0.0931, 0, 0.3998], ["Sc", "4i", 0.4073, 0, 0.5998], ["Sc", "8j", 0.1004, 0.2367, 0.8937], ["C", "2a", 0, 0, 0], ["C", "4h", 0, 0.2547, 0.5], ["As", "4i", 0.2562, 0, 0.82]], "relaxed_in": "r²SCAN", "before_relaxation": {"source": "a calculated one from the Alexandria database", "space_group": "C2/m", "cell": {"a": 13.256, "b": 6.788, "c": 5.889, "beta": 107.59}, "sites": [["Sc", "4i", 0.0933, 0, 0.4005], ["Sc", "4i", 0.4073, 0, 0.6002], ["Sc", "8j", 0.0991, 0.2365, 0.8926], ["C", "2a", 0, 0, 0], ["C", "4h", 0, 0.2551, 0.5], ["As", "4i", 0.2564, 0, 0.8229]]}}, "values": {"formation_energy_eV_per_atom": -0.811, "energy_above_hull_meV_per_atom": 109, "cohesive_energy_eV_per_atom": 5.49, "band_gap_eV": 0.0, "states_at_fermi_level_per_eV_per_atom": 0.59, "unenhanced_sommerfeld_coefficient_mJ_per_K2_per_mol_of_atoms": 1.4, "density_g_per_cm3": 3.61, "volume_Å3_per_atom": 19.3, "magnetic_order": "ferromagnetic", "kind_of_order_is_decided_in_this_method": false, "net_moment_μB_per_formula_unit": 2.23, "dimensions_of_bonding": 3, "is_polar": false, "nearest_neighbours_Å": {"Sc–C": 2.25, "Sc–As": 2.68}, "neighbours": {"Sc1": "3 C at 2.30 Å, 1 As at 2.74 Å and 9 Sc at 3.02 to 3.41 Å", "Sc2": "2 C at 2.25 Å (96° apart), 1 As at 2.68 Å and 9 Sc at 3.01 to 3.51 Å", "Sc3": "2 C at 2.29 Å (96° apart), 2 As at 2.74 and 2.77 Å and 9 Sc at 3.06 to 3.58 Å", "C1": "6 Sc (4 at 2.29 and 2 at 2.30 Å)", "C2": "6 Sc (2 at 2.25, 2 at 2.29 and 2 at 2.30 Å)", "As": "6 Sc (1 at 2.68, 3 at 2.74 and 2 at 2.77 Å)"}, "lowest_mixture_of_other_formulas": [{"formula": "Sc3CAs", "space_group": "Cmcm", "share_of_atoms": 0.769, "formation_energy_eV_per_atom": -1.022, "structure_is_from": "OQMD"}, {"formula": "Sc2C", "space_group": "R-3m", "share_of_atoms": 0.231, "formation_energy_eV_per_atom": -0.579, "structure_is_by_analogy": true}], "energy_above_that_mixture_meV_per_atom": 109}, "notes_on_the_results": {"notes": ["Through its 3 C and 1 As, Sc1 shares edges with 5 Sc, and corners with 10 Sc (Sc–C/As–Sc 93 to 180°). Through its 2 C and 1 As, Sc2 shares an edge with 1 Sc, and corners with 13 Sc (Sc–C/As–Sc 80 to 179°). Through its 2 C and 2 As, Sc3 shares edges with 4 Sc, and corners with 12 Sc (Sc–C/As–Sc 80 to 180°).", "The formation energy is relative to hcp Sc (ferromagnetic in r²SCAN, unlike the real metal; the moments lower that metal by about 40 meV per Sc atom), graphite and black As (not its usual form).", "The magnetic order is undecided, since a rougher run with opposed spins, which are slight within the atomic spheres, ended near or below parallel spins and wasn't followed up. DFT often gives a metal weak moments that the real one lacks, so this one's may not be real."]}, "run_times": {"relaxation_and_ground_state": ["The learned potential PET-MAD, first guess at the structure, which DFT may not use (13 atoms): 13 s on 4 vCPUs (AMD EPYC).", "r²SCAN single point, 2 runs (13 atoms): 35 s (135 k-points, light settings) and 59 s (48 k-points, spin-polarised) on 4 vCPUs (Intel Xeon).", "r²SCAN single point, 10 runs (13 atoms): from 7 s to 1.7 min (both of those: 135 k-points, spin-polarised, light settings) on 16 vCPUs, summing to 5.8 min.", "r²SCAN relaxation, 2 runs (13 atoms, 189 k-points): 18 s (5 steps) and 1.8 min (spin-polarised, 8 steps) on 16 vCPUs (Intel Xeon).", "r²SCAN single point with band energies (13 atoms, 384 k-points, bands at 276 k-points, spin-polarised): 2.2 min on 16 vCPUs (Intel Xeon).", "Together these used 2.8 vCPU-hours."]}}